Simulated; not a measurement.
{"formula": "Cs6VCl8", "space_group": "Fm-3m", "property": "relaxed structure and formation energy", "method": {"name": "r²SCAN+U+rVV10 (U = 1 eV on V)", "program": "dft", "known_error": "On oxides and halides with a U in our tests, it missed measured formation enthalpies by 0.03 eV per atom and volumes by 2% on average. Its competing phases and elements may have used any of our builds. Put on one zero, their energies agreed within 0.13 meV per atom in nine of ten, but about one magnetic run in fifty ended in another state."}, "notes": ["A learned potential took the relaxation's first steps, and DFT finished it. No distortion of lower symmetry was looked for, except any that an order of spins or orbitals brings, so the crystal may be unstable against one.", "The hull is built from a list of measured and predicted phases of these elements, in the same method. Most of those were relaxed by a learned potential and then loosely by DFT, which in a few left the potential's cell as it was.", "The energies of the metals with a U, and of O₂, F₂ and Cl₂, each have a shift that is fitted to measured formation enthalpies.", "A label such as Cl1 counts that element's sites, in the structure's order.", "The formation energy is relative to bcc Cs, V's fitted energy and Cl₂'s fitted energy.", "Our list of phases has no other structure of this formula, so none was compared.", "In our tests on five chlorides and bromides, the gap in r²SCAN with a U was up to 1.5 eV too narrow.", "r²SCAN+U+rVV10 can choose the wrong magnetic order, or give one to a crystal that really has none."], "caution": "Some of these results are doubtful; see the notes after them.", "structure": {"cell": {"a": 13.48}, "sites": [["Cs", "24d", 0, 0.25, 0.25], ["V", "4a", 0, 0, 0], ["Cl", "8c", 0.25, 0.25, 0.25], ["Cl", "24e", 0.1907, 0, 0]], "relaxed_in": "r²SCAN+U+rVV10 (U = 1 eV on V)", "before_relaxation": {"source": "a guess, made by putting other elements into another crystal's structure, and relaxing or resizing it with learned potentials", "space_group": "Fm-3m", "cell": {"a": 13.609}, "sites": [["Cs", "24d", 0, 0.25, 0.25], ["V", "4a", 0, 0, 0], ["Cl", "8c", 0.25, 0.25, 0.25], ["Cl", "24e", 0.1904, 0, 0]]}}, "values": {"formation_energy_eV_per_atom": -2.097, "energy_above_hull_meV_per_atom": 86, "band_gap_eV": 2.37, "gap_is_direct": false, "least_direct_gap_eV": 2.45, "density_g_per_cm3": 3.07, "volume_Å3_per_atom": 40.82, "magnetic_order": "ferromagnetic", "kind_of_order_is_decided_in_this_method": false, "net_moment_μB_per_formula_unit": 3.0, "dimensions_of_bonding": 3, "is_polar": false, "nearest_neighbours_Å": {"V–Cl": 2.57, "Cs–Cl": 3.37}, "neighbours": {"Cs": "6 Cl (2 at 3.37 and 4 at 3.46 Å)", "V": "6 Cl at 2.57 Å [VCl₆ octahedron]", "Cl1": "6 Cs at 3.37 Å", "Cl2": "1 V at 2.57 Å and 4 Cs at 3.46 Å"}, "lowest_mixture_of_other_formulas": [{"formula": "CsCl", "space_group": "Pm-3m", "share_of_atoms": 0.667, "formation_energy_eV_per_atom": -2.285, "structure_is_from": "the Materials Project"}, {"formula": "CsVCl3", "space_group": "P6_3/mmc", "share_of_atoms": 0.333, "formation_energy_eV_per_atom": -1.98, "structure_is_from": "the Materials Project"}], "energy_above_that_mixture_meV_per_atom": 86}, "notes_on_the_results": {"notes": ["The relaxed crystal is itself among the listed phases, one built by analogy with a form of Li₆VCl₈.", "The magnetic order is undecided, since the lowest states are too close to rank with confidence. The spins lie 9.5 Å or more apart and hardly couple, so they would be paramagnetic at all but the lowest temperatures.", "Occupations of the d shells' natural orbitals, out of 1 for each spin, with U = 1 eV on V: V, majority 0.99 × 3, 0.14 × 2 and minority 0.11 × 2, 0.03 × 3.", "The band gap is indirect, from X to Γ. Both edges of the gap belong to the majority spin. The least direct gap within one spin lies at Γ."]}, "run_times": {"relaxation_and_ground_state": ["The learned potential PET-OMat, first guess at the structure, which DFT may not use (15 atoms): 18 s on 4 vCPUs (Intel Xeon).", "r²SCAN+U+rVV10 single point, 4 runs (spin-polarised): from 13 s (15 atoms, 2×2×2 k-mesh, light settings) to 23 s (30 atoms, 4 k-points, light settings) on 4 vCPUs (Intel Xeon), summing to 72 s.", "r²SCAN+U+rVV10 relaxation, 3 runs (spin-polarised): from 10 s (15 atoms, 4×4×4 k-mesh, 2 steps) to 34 s (30 atoms, 32 k-points, 2 steps) on 16 vCPUs (Intel Xeon), summing to 57 s.", "r²SCAN+U+rVV10 single point (15 atoms, 2×2×2 k-mesh, light settings): 32 s on 4 vCPUs (Intel Xeon).", "r²SCAN+U+rVV10 single point with band energies, 3 runs (15 atoms, 4×4×4 k-mesh, spin-polarised): from 9 s (bands at 15 k-points) to 17 s (bands at 12 k-points) on 16 vCPUs, summing to 43 s.", "Together these used 35 vCPU-minutes."]}}